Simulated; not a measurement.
{"formula": "FeCo2Ni9", "space_group": "P4/mmm", "property": "Bader charges", "method": {"name": "r²SCAN, with Bader's analysis of the density", "program": "our DFT code", "known_error": "In our tests on over 100 crystals, our DFT code's and VASP's mean charges of an element differed by 0.01 e in the median, and by about 0.3 e at most, in perchlorates, where our DFT code's match a calculation with all the electrons."}, "notes": ["Sites are numbered by element in the order of the structure's list, and are given only where an element's atoms differ by 0.05 e or more.", "A Bader charge is not an oxidation state: in a salt it's usually smaller, and in an alloy it also counts how the atoms share the space.", "Our own script averages the atoms' charges, and gives any maximum of the density on a bond between two like atoms of a non-metal or metalloid to those atoms.", "Electrons between the atoms, as in an electride, count as an atom's unless the density has a maximum there.", "The remaining notes are on the crystal's structure and ground state.", "r²SCAN puts the magnetic metals Cr, Fe and Co too low in energy beside many of their compounds, so one that has been made can seem unstable, most of all where that element is among its competing phases.", "r²SCAN can give a metal moments that are too large, or that the real one lacks, and can choose the wrong order."], "structure": {"cell": {"a": 3.478, "c": 10.621}, "sites": [["Fe", "1a", 0, 0, 0], ["Co", "2g", 0, 0, 0.3337], ["Ni", "1c", 0.5, 0.5, 0], ["Ni", "2e", 0, 0.5, 0.5], ["Ni", "2h", 0.5, 0.5, 0.3336], ["Ni", "4i", 0, 0.5, 0.1669]], "relaxed_in": "r²SCAN", "starting_structure": "a calculated one from the Alexandria database"}, "values": {"mean_charges_e": {"Fe": 0.52, "Co": 0.23, "Ni": -0.11}, "charges_of_unlike_sites_e": {"Ni1": -0.17, "Ni2": -0.08, "Ni3": -0.07, "Ni4": -0.13}, "mean_basin_volumes_Å3": {"Fe": 10.0, "Co": 10.4, "Ni": 10.9}}, "ground_state": {"method": "r²SCAN", "program": "our DFT code", "energy_above_hull_meV_per_atom": 23, "magnetic_order": "ferromagnetic"}, "run_times": {"this_property": ["Our DFT code, r²SCAN single point with Bader charges (12 atoms, 726 k-points, spin-polarised): 1.7 min on 16 vCPUs (Intel Xeon)."]}}